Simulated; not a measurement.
{"formula": "ZrF4", "space_group": "P2_1/c", "property": "point defect", "of": {"defect": "interstitial Li"}, "method": {"name": "r²SCAN supercell at one k-point, searched from several starting structures in PBEsol, corrected for its size, and set against HSE06's band edges", "program": "VASP 6.6.1, with our DFT code for the band edges and the permittivity, and pydefect 0.10.1 for the correction", "known_error": "This sort of defect wasn't checked systematically, but donors' levels deeper than 0.1 eV were 0.4 eV from measured ones on average, and anion vacancies' 0.6 eV; formation energies were 0.5 eV off for Schottky and Frenkel pairs, nearly all in halides, and a like calculation of neutral oxygen vacancies was 0.8 eV off."}, "notes": ["Charges from +1 to −1 were calculated, in a supercell of 80 atoms whose images lie 10.1 Å apart. There, at one mean-value k-point, away from Γ, VASP relaxed eight defect structures with PBEsol, and then, with r²SCAN, the best at each charge that the defect held. A relaxation stops, often at its first step in the second functional, once it is predicted to gain under 4 meV more in the first or 8 meV in the second, and that gain is counted. One that runs out of steps may have up to 50 meV left. The size correction (after Kumagai and Oba) uses a static permittivity of 8.7 to 12.4 by axis.", "Only its likeliest places were calculated, so a lower one may have been missed. Only the nearest neighbours are listed, so longer bonds may be left out. HSE06 often makes so wide a gap too narrow, by a few tenths of an eV or, in the widest, by over 2 eV, so levels may lie further from one edge or both than is given, and one just inside the true gap may be missed. The edges' error also passes into the formation energies of charged states, and of those with a shallow or localised carrier.", "The remaining notes are on the crystal's structure and ground state.", "The measured crystal that matches it was made under high pressure, and may be only metastable at normal pressure.", "The gap of a halide in r²SCAN is typically 25 to 35% too narrow, by our tests."], "structure": {"cell": {"a": 5.589, "b": 5.602, "c": 7.98, "beta": 105.91}, "sites": [["Zr", "4e", 0.2117, 0.1666, 0.1698], ["F", "4e", 0.0053, 0.0399, 0.7086], ["F", "4e", 0.1414, 0.6578, 0.5213], ["F", "4e", 0.3131, 0.2405, 0.4522], ["F", "4e", 0.4827, 0.0423, 0.7348]], "relaxed_in": "r²SCAN", "starting_structure": "a measured one from the Crystallography Open Database"}, "values": {"host_band_gap_eV": 7.84, "stable_charges": [1, 0], "further_charges_may_be_stable": true, "transition_levels": [{"charges": "+1/0", "above_valence_band_eV": 6.52, "below_conduction_band_eV": 1.32, "kind": "electron localised at the defect"}], "formation_energy_with_fermi_level_at_valence_band_top_eV": {"+1": -6.59, "0": -0.07}, "formation_energy_with_fermi_level_in_mid_gap_eV": -2.67, "growth_for_these_energies": {"favours_the_defect": "most", "chemical_potentials_from_elements_at_0_K_eV": {"Li": -1.45}, "in_equilibrium_with": ["elemental Zr", "solid Li₂ZrF₆ from the Materials Project"]}, "unpaired_electrons": {"+1": 0, "0": 1}, "capture_of_a_carrier": {"charge_before": 0, "captures": "hole", "zero_phonon_line_eV": 6.52, "relaxation_energy_eV": 1.35, "mean_phonon_energy_meV": 70, "huang_rhys_factor": 19.2, "classical_barrier_to_nonradiative_capture_eV": 4.98, "emission_peak_if_radiative_eV": 5.18, "emission_width_at_300_K_eV": 0.77}}, "ground_state": {"method": "r²SCAN", "program": "our DFT code", "energy_above_hull_meV_per_atom": 0, "magnetic_order": "none"}, "notes_on_the_results": {"notes": ["Aligned by the mean electrostatic potential, HSE06's valence-band top lies 1.06 eV below r²SCAN's, and its conduction-band bottom 0.49 eV above r²SCAN's, whose gap is 6.29 eV with the supercell's settings. Unless it is said below, a deep level stays put while those edges move, so its depth changes by that edge's shift.", "At the level (+1/0) the electron is localised on a single Zr (one with 8 F neighbours). Its energy is taken from the orbital that it fills, in the distorted cell with that orbital empty, since r²SCAN would spread it out, and moves with the conduction-band bottom from r²SCAN to HSE06. It isn't known whether the defect can turn negative, since no starting structure put a second electron into the first one's distortion.", "At a charge of +1, it has 6 F at 1.85 to 2.25 Å. At a charge of 0 the defect has the localised electron. 86% of its orbital is on one Zr. The Zr's 8 bonds to F, of 2.01 to 2.32 Å, lengthen by between 0.00 and 0.14 Å.", "From its element at 0 K, whatever else that would form, it costs 1.45 eV less.", "At a charge of 0 the defect can capture a hole from the valence-band top, which frees 6.52 eV. The atoms then move, by 1.6 amu^½ Å in mass-weighted distance, and give 1.35 eV to phonons, so the emission peaks at 5.18 eV. Of that relaxation, 0.51 eV is the correction for the cell's size, mostly for the ions' polarisation beyond it. The motion and its forces are only those within the cell. By the forces that set off that motion, the phonons' mean energy is 70 meV, and so the Huang–Rhys factor is 19. That makes the band 0.72 eV wide at half its height in the cold, and 0.77 eV at 300 K. The two states' parabolas cross 5.0 eV up, which is the classical barrier to capture without light. Any error in HSE06's gap passes into these energies. Stiff modes rule the phonons' mean energy, so the Huang–Rhys factor is a lower bound. The hole is taken from its band's edge, though by this method it first traps itself in this crystal, by 2.01 eV, which would lower the zero-phonon line by as much. In our tests in GaN, this method's emission peaks were 0.15 to 0.9 eV too low.", "By this method an electron also traps itself in the perfect crystal, by 0.88 eV, so no more than the rest of its depth binds it to the defect.", "F₂ is taken as no richer than at 1000 K and 1 bar, and all else is at 0 K. With the Fermi level less than 6.59 eV above the valence-band top its energy is below zero, so it would form until it had pushed the Fermi level back. When neutral it costs about nothing, so it mixes freely with the host."]}, "run_times": {"this_property": ["Our DFT code, r²SCAN single point (20 atoms, 40 k-points): 8 s on 4 vCPUs (AMD EPYC).", "Our DFT code, HSE06 single point with band energies (20 atoms, 24 k-points, bands at 4 k-points): 82 s on 16 vCPUs (AMD EPYC).", "Our DFT code, r²SCAN single point with band energies (20 atoms, 90 k-points, bands at 4 k-points): 16 s on 4 vCPUs (AMD EPYC).", "Our DFT code, r²SCAN DFPT Γ-point phonons, permittivity and Born charges with their ground state (20 atoms, 40 k-points, further k-points of its own for the field's response): 41 s on 16 vCPUs (AMD EPYC).", "pydefect, finite-size charge corrections, 16 runs: 2 to 3 s each on 4 vCPUs (AMD EPYC), summing to 39 s.", "Its runs, timed or not, include those on the perfect crystal, and any on an element, but not those behind its hull of competing phases."]}}